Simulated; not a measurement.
{"series": "The ions of LaX2, in the gas", "what_changes": "the ligand X", "about": "These values are gathered from the members' own records, and the series may have further members that aren't given here. A pair of members is compared in the methods that have both. The methods disagree on it if two put it in opposite orders, each by more than any stated margin, and it's otherwise too close to tell if one is within that margin. Signs are counted likewise. A percentage is null where the mean size is within the margin. Agreement between methods doesn't show that they're right.", "quantities": [{"quantity": "the vertical ionisation energy, in eV", "methods_and_checks": ["Single points in PySCF, in a triple-zeta basis with diffuse functions (quadruple zeta for CCSD(T)), on ωB97X-D3(BJ) structures, with a shared spin–orbit shift and, unless the value is vertical, zero-point energy. A member may never have been made. The check that follows covers only the members that are marked as within it. On 24 measured vertical ionisation energies of transition metals' compounds (d⁰ and d¹⁰ halides and oxides, metallocenes and two carbonyls), ωB97M-V is off by a mean of 0.22 eV (2.3%), which passes the limit of 5% that was set beforehand, as do its trends."], "members": [{"member": "LaCp2 (X = Cp)", "ωB97M-V": 4.5, "PBE0-D3(BJ)": 4.6, "r²SCAN-D4": 4.68, "B2GP-PLYP-D3(BJ)": 4.56}, {"member": "La(iPrCp)2 (X = iPrCp, isopropylcyclopentadienyl)", "ωB97M-V": 4.33, "PBE0-D3(BJ)": 4.42, "r²SCAN-D4": 4.51, "B2GP-PLYP-D3(BJ)": 4.38}, {"member": "LaMe2 (X = Me)", "ωB97M-V": 5.24, "PBE0-D3(BJ)": 5.35, "r²SCAN-D4": 5.34, "B2GP-PLYP-D3(BJ)": 5.34, "CCSD(T)": 5.34}, {"member": "La(CF3)2 (X = CF3, trifluoromethyl)", "note": "La(CF3)2 has 2 further La–F contacts at a bonding distance (2.42, 2.43 Å).", "ωB97M-V": 6.01, "PBE0-D3(BJ)": 6.12, "r²SCAN-D4": 6.1, "B2GP-PLYP-D3(BJ)": 6.11}, {"member": "LaF2 (X = F)", "note": "It's within the check.", "ωB97M-V": 5.71, "PBE0-D3(BJ)": 5.87, "r²SCAN-D4": 5.8, "B2GP-PLYP-D3(BJ)": 5.83, "CCSD(T)": 5.8}, {"member": "LaCl2 (X = Cl)", "note": "It's within the check.", "ωB97M-V": 5.95, "PBE0-D3(BJ)": 6.06, "r²SCAN-D4": 6.04, "B2GP-PLYP-D3(BJ)": 6.04, "CCSD(T)": 6.03}, {"member": "LaBr2 (X = Br)", "note": "It's within the check.", "ωB97M-V": 5.95, "PBE0-D3(BJ)": 6.02, "r²SCAN-D4": 6.01, "B2GP-PLYP-D3(BJ)": 6.01, "CCSD(T)": 6.01}, {"member": "LaI2 (X = I)", "note": "It's within the check.", "ωB97M-V": 5.86, "PBE0-D3(BJ)": 5.9, "r²SCAN-D4": 5.89, "B2GP-PLYP-D3(BJ)": 5.87, "CCSD(T)": 5.88}, {"member": "La(NH2)2 (X = NH2, amido)", "ωB97M-V": 4.89, "PBE0-D3(BJ)": 5.0, "r²SCAN-D4": 4.93, "B2GP-PLYP-D3(BJ)": 4.99, "CCSD(T)": 5.01}, {"member": "La(OH)2 (X = OH, hydroxo)", "ωB97M-V": 5.0, "PBE0-D3(BJ)": 5.14, "r²SCAN-D4": 5.09, "B2GP-PLYP-D3(BJ)": 5.12, "CCSD(T)": 5.1}, {"member": "La(OMe)2 (X = OMe, methoxo)", "ωB97M-V": 4.88, "PBE0-D3(BJ)": 5.0, "r²SCAN-D4": 4.95, "B2GP-PLYP-D3(BJ)": 4.95, "CCSD(T)": 4.96}, {"member": "La(SH)2 (X = SH, sulfanyl)", "ωB97M-V": 5.7, "PBE0-D3(BJ)": 5.8, "r²SCAN-D4": 5.79, "B2GP-PLYP-D3(BJ)": 5.78, "CCSD(T)": 5.79}, {"member": "La(iPr-fmd)2 (X = iPr-fmd, N,N'-diisopropylformamidinato)", "ωB97M-V": 4.1, "PBE0-D3(BJ)": 4.22, "r²SCAN-D4": 4.26, "B2GP-PLYP-D3(BJ)": 4.16}], "agreement": {"margin": 0.05, "all methods": {"on_each_member's_sign": {"agree": 13, "disagree": 0}, "on_each_pair's_order": {"agree": 74, "disagree": 0, "too_close_to_tell": 4}}, "PBE0-D3(BJ) against ωB97M-V": {"on_each_member's_sign": {"agree": 13, "disagree": 0}, "on_each_pair's_order": {"agree": 74, "disagree": 0, "too_close_to_tell": 4}, "mean_difference": 0.106, "mean_absolute_difference_as_percent_of_the_mean_size": 2.0, "mean_absolute_difference_in_changes_between_members_as_percent_of_their_mean_size": 4.1}, "r²SCAN-D4 against ωB97M-V": {"on_each_member's_sign": {"agree": 13, "disagree": 0}, "on_each_pair's_order": {"agree": 75, "disagree": 0, "too_close_to_tell": 3}, "mean_difference": 0.0977, "mean_absolute_difference_as_percent_of_the_mean_size": 1.9, "mean_absolute_difference_in_changes_between_members_as_percent_of_their_mean_size": 6.8}, "B2GP-PLYP-D3(BJ) against ωB97M-V": {"on_each_member's_sign": {"agree": 13, "disagree": 0}, "on_each_pair's_order": {"agree": 74, "disagree": 0, "too_close_to_tell": 4}, "mean_difference": 0.0785, "mean_absolute_difference_as_percent_of_the_mean_size": 1.5, "mean_absolute_difference_in_changes_between_members_as_percent_of_their_mean_size": 4.5}, "CCSD(T) against ωB97M-V": {"on_each_member's_sign": {"agree": 9, "disagree": 0}, "on_each_pair's_order": {"agree": 33, "disagree": 0, "too_close_to_tell": 3}, "mean_difference": 0.0822, "mean_absolute_difference_as_percent_of_the_mean_size": 1.5, "mean_absolute_difference_in_changes_between_members_as_percent_of_their_mean_size": 5.9}}}, {"quantity": "the adiabatic ionisation energy, in eV", "methods_and_checks": ["Single points in PySCF, in a triple-zeta basis with diffuse functions (quadruple zeta for CCSD(T)), on ωB97X-D3(BJ) structures, with a shared spin–orbit shift and, unless the value is vertical, zero-point energy. A member may never have been made. Each ion has the lowest form that any start reached. Other isomers weren't searched for, and may lie lower. The check that follows covers only the members that are marked as within it. On 23 measured adiabatic ionisation energies of transition metals' compounds (small oxides, carbonyls, Cp compounds and three monofluorides), ωB97M-V is off by a mean of 0.22 eV (2.9%), which passes the limit of 5% that was set beforehand, as do its trends."], "members": [{"member": "LaCp2 (X = Cp)", "ωB97M-V": 4.52, "PBE0-D3(BJ)": 4.62, "r²SCAN-D4": 4.72, "B2GP-PLYP-D3(BJ)": 4.6}, {"member": "La(iPrCp)2 (X = iPrCp, isopropylcyclopentadienyl)", "note": "La(iPrCp)2⁺ has 2 new La–C contacts at a bonding distance (3.05 Å) and 2 new La–H contacts at a bonding distance (2.70 Å). So this value isn't comparable with an intact ion's.", "ωB97M-V": 4.03, "PBE0-D3(BJ)": 4.14, "r²SCAN-D4": 4.22, "B2GP-PLYP-D3(BJ)": 4.04}, {"member": "LaMe2 (X = Me)", "ωB97M-V": 5.11, "PBE0-D3(BJ)": 5.21, "r²SCAN-D4": 5.2, "B2GP-PLYP-D3(BJ)": 5.23, "CCSD(T)": 5.21}, {"member": "La(CF3)2 (X = CF3, trifluoromethyl)", "note": "La(CF3)2 has 2 further La–F contacts at a bonding distance (2.42, 2.43 Å). La(CF3)2⁺ has 2 stretched or broken F–C bonds (3.85, 3.97 Å). So this value isn't comparable with an intact ion's.", "ωB97M-V": 4.22, "PBE0-D3(BJ)": 4.5, "r²SCAN-D4": 4.68, "B2GP-PLYP-D3(BJ)": 4.26}, {"member": "LaF2 (X = F)", "note": "It's within the check.", "ωB97M-V": 5.55, "PBE0-D3(BJ)": 5.68, "r²SCAN-D4": 5.64, "B2GP-PLYP-D3(BJ)": 5.7, "CCSD(T)": 5.63}, {"member": "LaCl2 (X = Cl)", "ωB97M-V": 5.86, "PBE0-D3(BJ)": 5.94, "r²SCAN-D4": 5.93, "B2GP-PLYP-D3(BJ)": 5.96, "CCSD(T)": 5.94}, {"member": "LaBr2 (X = Br)", "ωB97M-V": 5.88, "PBE0-D3(BJ)": 5.94, "r²SCAN-D4": 5.94, "B2GP-PLYP-D3(BJ)": 5.95, "CCSD(T)": 5.96}, {"member": "LaI2 (X = I)", "ωB97M-V": 5.9, "PBE0-D3(BJ)": 5.91, "r²SCAN-D4": 5.92, "B2GP-PLYP-D3(BJ)": 5.88, "CCSD(T)": 5.93}, {"member": "La(NH2)2 (X = NH2, amido)", "ωB97M-V": 4.77, "PBE0-D3(BJ)": 4.86, "r²SCAN-D4": 4.8, "B2GP-PLYP-D3(BJ)": 4.89, "CCSD(T)": 4.89}, {"member": "La(OH)2 (X = OH, hydroxo)", "ωB97M-V": 4.86, "PBE0-D3(BJ)": 4.97, "r²SCAN-D4": 4.94, "B2GP-PLYP-D3(BJ)": 5.0, "CCSD(T)": 4.97}, {"member": "La(OMe)2 (X = OMe, methoxo)", "ωB97M-V": 4.71, "PBE0-D3(BJ)": 4.82, "r²SCAN-D4": 4.78, "B2GP-PLYP-D3(BJ)": 4.81, "CCSD(T)": 4.79}, {"member": "La(SH)2 (X = SH, sulfanyl)", "ωB97M-V": 5.55, "PBE0-D3(BJ)": 5.62, "r²SCAN-D4": 5.62, "B2GP-PLYP-D3(BJ)": 5.61, "CCSD(T)": 5.63}, {"member": "La(iPr-fmd)2 (X = iPr-fmd, N,N'-diisopropylformamidinato)", "ωB97M-V": 3.91, "PBE0-D3(BJ)": 4.0, "r²SCAN-D4": 4.06, "B2GP-PLYP-D3(BJ)": 3.96}], "agreement": {"margin": 0.05, "all methods": {"on_each_member's_sign": {"agree": 13, "disagree": 0}, "on_each_pair's_order": {"agree": 72, "disagree": 0, "too_close_to_tell": 6}}, "PBE0-D3(BJ) against ωB97M-V": {"on_each_member's_sign": {"agree": 13, "disagree": 0}, "on_each_pair's_order": {"agree": 73, "disagree": 0, "too_close_to_tell": 5}, "mean_difference": 0.103, "mean_absolute_difference_as_percent_of_the_mean_size": 2.1, "mean_absolute_difference_in_changes_between_members_as_percent_of_their_mean_size": 6.9}, "r²SCAN-D4 against ωB97M-V": {"on_each_member's_sign": {"agree": 13, "disagree": 0}, "on_each_pair's_order": {"agree": 72, "disagree": 0, "too_close_to_tell": 6}, "mean_difference": 0.122, "mean_absolute_difference_as_percent_of_the_mean_size": 2.4, "mean_absolute_difference_in_changes_between_members_as_percent_of_their_mean_size": 13.1}, "B2GP-PLYP-D3(BJ) against ωB97M-V": {"on_each_member's_sign": {"agree": 13, "disagree": 0}, "on_each_pair's_order": {"agree": 74, "disagree": 0, "too_close_to_tell": 4}, "mean_difference": 0.0785, "mean_absolute_difference_as_percent_of_the_mean_size": 1.6, "mean_absolute_difference_in_changes_between_members_as_percent_of_their_mean_size": 7.0}, "CCSD(T) against ωB97M-V": {"on_each_member's_sign": {"agree": 9, "disagree": 0}, "on_each_pair's_order": {"agree": 32, "disagree": 0, "too_close_to_tell": 4}, "mean_difference": 0.0844, "mean_absolute_difference_as_percent_of_the_mean_size": 1.6, "mean_absolute_difference_in_changes_between_members_as_percent_of_their_mean_size": 4.7}}}, {"quantity": "the adiabatic electron affinity, in eV", "methods_and_checks": ["Single points in PySCF, in a triple-zeta basis with diffuse functions (quadruple zeta for CCSD(T)), on ωB97X-D3(BJ) structures, with a shared spin–orbit shift and, unless the value is vertical, zero-point energy. A member may never have been made. Each ion has the lowest form that any start reached. Other isomers weren't searched for, and may lie lower. The check that follows covers only the members that are marked as within it. On 36 measured adiabatic electron affinities of transition metals' compounds (mostly oxides and carbonyls, with only two halides), ωB97M-V is off by a mean of 0.20 eV (9.8%), which passes the limit of 12% that was set beforehand, as do its trends."], "members": [{"member": "LaCp2 (X = Cp)", "note": "The triplet of LaCp2⁻ lies too close to its singlet to be sure of its spin. In ωB97M-V, LaCp2⁻ is a mixture of spins (⟨S²⟩ is 0.59, against 0.00 for a pure singlet), and no energy is corrected for that.", "ωB97M-V": 0.39, "PBE0-D3(BJ)": 0.47, "r²SCAN-D4": 0.51, "B2GP-PLYP-D3(BJ)": 0.44}, {"member": "La(iPrCp)2 (X = iPrCp, isopropylcyclopentadienyl)", "note": "The triplet of La(iPrCp)2⁻ lies too close to its singlet to be sure of its spin. In ωB97M-V, La(iPrCp)2⁻ is a mixture of spins (⟨S²⟩ is 0.59, against 0.00 for a pure singlet), and no energy is corrected for that.", "ωB97M-V": 0.38, "PBE0-D3(BJ)": 0.45, "r²SCAN-D4": 0.5, "B2GP-PLYP-D3(BJ)": 0.41}, {"member": "LaMe2 (X = Me)", "ωB97M-V": 0.81, "PBE0-D3(BJ)": 0.71, "r²SCAN-D4": 0.59, "B2GP-PLYP-D3(BJ)": 0.81, "CCSD(T)": 1.01}, {"member": "La(CF3)2 (X = CF3, trifluoromethyl)", "note": "La(CF3)2 has 2 further La–F contacts at a bonding distance (2.42, 2.43 Å). La(CF3)2⁻ has 1 stretched or broken F–C bond (3.85 Å). So this value isn't comparable with an intact ion's. In ωB97M-V the neutral is 1.46 eV lower at the anion's structure than at its own, so it has a lower form.", "ωB97M-V": 2.88, "PBE0-D3(BJ)": 3.07, "r²SCAN-D4": 2.97, "B2GP-PLYP-D3(BJ)": 3.03}, {"member": "LaF2 (X = F)", "note": "With the spin–orbit shift, which the relaxation lacks, the relaxed LaF2⁻ is 0.05 eV higher than at the neutral's structure, so it may not be the lowest form.", "ωB97M-V": 0.91, "PBE0-D3(BJ)": 0.84, "r²SCAN-D4": 0.69, "B2GP-PLYP-D3(BJ)": 0.93, "CCSD(T)": 1.09}, {"member": "LaCl2 (X = Cl)", "ωB97M-V": 1.28, "PBE0-D3(BJ)": 1.12, "r²SCAN-D4": 1.19, "B2GP-PLYP-D3(BJ)": 1.27, "CCSD(T)": 1.46}, {"member": "LaBr2 (X = Br)", "ωB97M-V": 1.41, "PBE0-D3(BJ)": 1.21, "r²SCAN-D4": 1.31, "B2GP-PLYP-D3(BJ)": 1.37, "CCSD(T)": 1.57}, {"member": "LaI2 (X = I)", "ωB97M-V": 1.61, "PBE0-D3(BJ)": 1.44, "r²SCAN-D4": 1.44, "B2GP-PLYP-D3(BJ)": 1.49, "CCSD(T)": 1.68}, {"member": "La(NH2)2 (X = NH2, amido)", "ωB97M-V": 0.64, "PBE0-D3(BJ)": 0.56, "r²SCAN-D4": 0.46, "B2GP-PLYP-D3(BJ)": 0.64, "CCSD(T)": 0.81}, {"member": "La(OH)2 (X = OH, hydroxo)", "ωB97M-V": 0.58, "PBE0-D3(BJ)": 0.51, "r²SCAN-D4": 0.39, "B2GP-PLYP-D3(BJ)": 0.58, "CCSD(T)": 0.76}, {"member": "La(OMe)2 (X = OMe, methoxo)", "ωB97M-V": 0.63, "PBE0-D3(BJ)": 0.56, "r²SCAN-D4": 0.45, "B2GP-PLYP-D3(BJ)": 0.62, "CCSD(T)": 0.79}, {"member": "La(SH)2 (X = SH, sulfanyl)", "note": "The methods disagree on the spin of La(SH)2⁻: the triplet is lower in r²SCAN-D4, by up to 0.07 eV. The relaxed La(SH)2⁻ is taken as the singlet in every method.", "ωB97M-V": 1.32, "PBE0-D3(BJ)": 1.13, "r²SCAN-D4": 0.94, "B2GP-PLYP-D3(BJ)": 1.28, "CCSD(T)": 1.46}, {"member": "La(iPr-fmd)2 (X = iPr-fmd, N,N'-diisopropylformamidinato)", "ωB97M-V": 0.18, "PBE0-D3(BJ)": 0.06, "r²SCAN-D4": 0.05, "B2GP-PLYP-D3(BJ)": 0.18}], "agreement": {"margin": 0.05, "all methods": {"on_each_member's_sign": {"agree": 12, "disagree": 0, "too_close_to_tell": 1}, "on_each_pair's_order": {"agree": 67, "disagree": 3, "too_close_to_tell": 8}}, "PBE0-D3(BJ) against ωB97M-V": {"on_each_member's_sign": {"agree": 13, "disagree": 0}, "on_each_pair's_order": {"agree": 72, "disagree": 0, "too_close_to_tell": 6}, "mean_difference": -0.0685, "mean_absolute_difference_as_percent_of_the_mean_size": 12.1, "mean_absolute_difference_in_changes_between_members_as_percent_of_their_mean_size": 16.7}, "r²SCAN-D4 against ωB97M-V": {"on_each_member's_sign": {"agree": 12, "disagree": 0, "too_close_to_tell": 1}, "on_each_pair's_order": {"agree": 68, "disagree": 3, "too_close_to_tell": 7}, "mean_difference": -0.118, "mean_absolute_difference_as_percent_of_the_mean_size": 16.8, "mean_absolute_difference_in_changes_between_members_as_percent_of_their_mean_size": 21.3}, "B2GP-PLYP-D3(BJ) against ωB97M-V": {"on_each_member's_sign": {"agree": 13, "disagree": 0}, "on_each_pair's_order": {"agree": 74, "disagree": 0, "too_close_to_tell": 4}, "mean_difference": 0.00231, "mean_absolute_difference_as_percent_of_the_mean_size": 3.6, "mean_absolute_difference_in_changes_between_members_as_percent_of_their_mean_size": 8.1}, "CCSD(T) against ωB97M-V": {"on_each_member's_sign": {"agree": 9, "disagree": 0}, "on_each_pair's_order": {"agree": 32, "disagree": 0, "too_close_to_tell": 4}, "mean_difference": 0.16, "mean_absolute_difference_as_percent_of_the_mean_size": 15.7, "mean_absolute_difference_in_changes_between_members_as_percent_of_their_mean_size": 8.4}}}, {"quantity": "the peak of the total cross section for ionisation by electrons, in Å²", "methods_and_checks": ["The binary-encounter-Bethe (BEB) model, on PySCF's Hartree–Fock orbitals with its threshold moved to DFT's ionisation energy, or on G₀W₀'s levels from ωB97X-D3(BJ). Both have core potentials beyond Ne. On 1 measured peak cross section of a transition metal's compound, BEB on Hartree–Fock's levels is off by 0.30 Å² (2.0%), but that is too few to judge."], "members": [{"member": "LaCp2 (X = Cp)", "note": "Hartree–Fock's electronic state is only partly like DFT's, so the sum on its levels is rougher than usual.", "BEB on Hartree–Fock's levels": 27.9, "BEB on G₀W₀'s levels": 33.1}, {"member": "La(iPrCp)2 (X = iPrCp, isopropylcyclopentadienyl)", "note": "Hartree–Fock settled in another electronic state than DFT's, so the sum on its levels is rougher than usual.", "BEB on Hartree–Fock's levels": 42.7, "BEB on G₀W₀'s levels": 51.2}, {"member": "LaMe2 (X = Me)", "BEB on Hartree–Fock's levels": 13.7, "BEB on G₀W₀'s levels": 15.2}, {"member": "La(CF3)2 (X = CF3, trifluoromethyl)", "note": "La(CF3)2 has 2 further La–F contacts at a bonding distance (2.42, 2.43 Å).", "BEB on Hartree–Fock's levels": 13.6, "BEB on G₀W₀'s levels": 16.3}, {"member": "LaF2 (X = F)", "BEB on Hartree–Fock's levels": 7.23, "BEB on G₀W₀'s levels": 8.39}, {"member": "LaCl2 (X = Cl)", "BEB on Hartree–Fock's levels": 12.5, "BEB on G₀W₀'s levels": 13.9}, {"member": "LaBr2 (X = Br)", "BEB on Hartree–Fock's levels": 14.5, "BEB on G₀W₀'s levels": 16.0}, {"member": "LaI2 (X = I)", "BEB on Hartree–Fock's levels": 17.5, "BEB on G₀W₀'s levels": 19.0}, {"member": "La(NH2)2 (X = NH2, amido)", "BEB on Hartree–Fock's levels": 12.1, "BEB on G₀W₀'s levels": 13.5}, {"member": "La(OH)2 (X = OH, hydroxo)", "BEB on Hartree–Fock's levels": 9.82, "BEB on G₀W₀'s levels": 11.2}, {"member": "La(OMe)2 (X = OMe, methoxo)", "BEB on Hartree–Fock's levels": 15.0, "BEB on G₀W₀'s levels": 17.1}, {"member": "La(SH)2 (X = SH, sulfanyl)", "BEB on Hartree–Fock's levels": 15.2, "BEB on G₀W₀'s levels": 16.7}, {"member": "La(iPr-fmd)2 (X = iPr-fmd, N,N'-diisopropylformamidinato)", "BEB on Hartree–Fock's levels": 48.9, "BEB on G₀W₀'s levels": 56.7}], "agreement": {"BEB on G₀W₀'s levels against BEB on Hartree–Fock's levels": {"on_each_member's_sign": {"agree": 13, "disagree": 0}, "on_each_pair's_order": {"agree": 75, "disagree": 3}, "mean_difference": 2.9, "mean_absolute_difference_as_percent_of_the_mean_size": 15.0, "mean_absolute_difference_in_changes_between_members_as_percent_of_their_mean_size": 19.4}}}, {"quantity": "the mean static electronic polarisability, in Å³", "methods_and_checks": ["ωB97M-V without its VV10 term, in PySCF, with all electrons in x2c-TZVPPall and diffuse functions. The polarisability is the electronic part alone, from the dipole in small static fields. The check that follows covers only the members that are marked as within it. On 16 measured polarisabilities (of hydrides, halides, three metallocenes and OsO4), ωB97M-V is off by a mean of 0.31 Å³ (3.6%), which passes the limit of 6% that was set beforehand, as do its trends."], "members": [{"member": "LaCp2 (X = Cp)", "note": "It has no value, since the dipole didn't change linearly with the field."}, {"member": "La(iPrCp)2 (X = iPrCp, isopropylcyclopentadienyl)", "note": "It has no value, since the dipole didn't change linearly with the field."}, {"member": "LaMe2 (X = Me)", "ωB97M-V": 28.6}, {"member": "La(CF3)2 (X = CF3, trifluoromethyl)", "note": "La(CF3)2 has 2 further La–F contacts at a bonding distance (2.42, 2.43 Å).", "ωB97M-V": 18.7}, {"member": "LaF2 (X = F)", "ωB97M-V": 21.9}, {"member": "LaCl2 (X = Cl)", "note": "It has no value, since the dipole didn't change linearly with the field."}, {"member": "LaBr2 (X = Br)", "note": "It has no value, since the dipole didn't change linearly with the field."}, {"member": "LaI2 (X = I)", "note": "It has no value, since the dipole didn't change linearly with the field."}, {"member": "La(NH2)2 (X = NH2, amido)", "ωB97M-V": 28.2}, {"member": "La(OH)2 (X = OH, hydroxo)", "ωB97M-V": 25.7}, {"member": "La(OMe)2 (X = OMe, methoxo)", "ωB97M-V": 30.7}, {"member": "La(SH)2 (X = SH, sulfanyl)", "note": "It has no value, since the dipole didn't change linearly with the field."}, {"member": "La(iPr-fmd)2 (X = iPr-fmd, N,N'-diisopropylformamidinato)", "ωB97M-V": 48.9}]}]}